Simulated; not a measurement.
{"step": "Ta(CH3O)3(NH2)* → Ta(CH3O)2(NH2)* + CH3O*", "face": "ε-TaN(10-11)", "about": "Part of a network of reactions for the thermal atomic layer deposition of TaN on itself. The slab was cut from the crystal at rev-vdW-DF2's lattice (a = 5.210, c = 2.913 Å), and is 9.2 Å thick, with its lowest 58% of atoms held and N outermost. In rev-vdW-DF2 it had the lowest surface energy of 12 endings with the film's own formula, of 4 low-index faces that aren't polar, each in its smallest cell. In rev-vdW-DF2's tests of this slab with Cl, CO and an adatom, a finer k-mesh than the energies' moved an energy of adsorption by up to 0.02 eV (0.7%), a wider cell (where the site was the same) by 0.006 eV (0.3%), and more held layers by 0.03 eV (1.1%), where the percentages are of those energies' mean size. Vibrations are taken on a rigid slab, so by the reduced mass the stretch of a bond to one of its N, other than H's, can be a quarter or more too low. The film is taken to be this form of the crystal, though it may grow in another, or be amorphous.", "method": "Plane-wave PAW DFT in our DFT code. rev-vdW-DF2 made the structures and vibrations, from starts that learned potentials proposed, and r²SCAN+rVV10, optB88-vdW and RPBE are single points on those structures. optB88-vdW is close kin to rev-vdW-DF2, so their agreement shows little, and RPBE has no dispersion, so it binds large fragments too weakly. A star marks what is adsorbed. Each fragment is alone in its cell on a clean face, where a film that grows is crowded and rough. Energies are electronic, with no zero-point energy unless they say so. The slab is Ta48N48, with its lowest 56 atoms held, in a cell of 1.12 nm² by 27.5 Å, with a dipole correction. Its k-mesh is 2×2 shifted for structures and 3×3 shifted for energies, which are extrapolated from a Gaussian smearing of 0.2 eV. Each energy had a search for lower electronic states. rev-vdW-DF2's also tested for a magnet, and the other methods have spin only where it found one. Wavenumbers are with the slab held still, so by the reduced mass the stretch of a bond to one of its atoms is too low, by up to about half where that atom is much the lighter. Reactants and products are each at their lowest found, and apart, from runs that aren't among those timed here. Atoms count as bonded within 1.22 times the sum of their covalent radii plus 0.1 Å, and hollows of different stacking aren't told apart.", "search": "The learned potential PET-MAD began 18 scans and 40 guesses with the bonds half made, and refined the lowest, which it also tried at 24 other places. Another learned potential climbed from 32 copies of the lowest tops. DFT tried 4 of the lowest paths, and a lower one may exist. Moves between sites and conformers are taken to be faster than the step. One calculator jumped between all these structures, which is the likely cause of any warning on its trajectory's energy.", "known_errors": ["Against 15 barriers of small molecules on Ru, Rh, Ir and NiAl, derived from measurements (three are those of functionals that match molecular beams, one of them RPBE), the mean absolute error was 0.41 eV (46% of the mean size) in rev-vdW-DF2, 0.50 (55%) in r²SCAN+rVV10, 0.35 (39%) in optB88-vdW and 0.16 (18%) in RPBE. On average rev-vdW-DF2 put the 7 from the gas 0.56 eV (77%) too low, the 5 splittings on the surface 0.29 eV (31%) too low and the 3 recombinations 0.28 eV (22%) too high. In rev-vdW-DF2, 29 differences between them of over 0.2 eV (0.87 on average) were 58% off, and 86% had the right sign. So rev-vdW-DF2 missed our pass mark (0.2 eV and 25%, with differences under 50% off and 85% right in sign). RPBE met it. Trends between faces are barely tested. No measured case had a halogen, a precursor or a large ligand, or was on Mo or a silicide.", "In all 26 whole reactions that were checked against tabulated enthalpies (of metal halides, carbonyls and RuO₄), all four methods put the way from the gaseous precursor to the film too far uphill, by a mean 1.6 to 1.9 eV a molecule (47% to 57% of the mean size). Their spread doesn't show this error, and how it's shared among the steps is unknown.", "A random 162 steps were searched again on PET-MAD alone, about three times as hard and from another seed. In rev-vdW-DF2 its top was over 0.1 eV lower (about 14% of a typical barrier) in 24, and that much higher in 11. Only 10 of the lower ones were converged saddles that lead to the products, and those were at most 0.5 eV lower.", "As a test of the program alone, VASP made r²SCAN+rVV10 single points on the same structures for 1099 steps of smaller fragments without spin. Its barriers differed from our DFT code's by a mean 0.004 eV (0.6% of their mean size), and by at most 0.03."], "outcome": "The top is a saddle that was converged on DFT's forces, with a negative curvature along its mode. DFT relaxations from its two sides gave the structures before and after it. Those could stop at 0.05 eV/Å, so either may be a shelf and no true minimum.", "top_above_the_reactants_eV": {"rev-vdW-DF2": 0.75, "r²SCAN+rVV10": 0.8, "optB88-vdW": 0.78, "RPBE": 0.8, "range": "0.05 eV, 6% of their mean size (0.05 eV without RPBE)"}, "reaction_energy_eV": {"rev-vdW-DF2": -0.28, "r²SCAN+rVV10": -0.25, "optB88-vdW": -0.19, "RPBE": -0.23, "range": "0.09 eV, 38% of their mean size (0.09 eV without RPBE)", "signs": "agree"}, "rates": {"about": "By transition-state theory, at kT/h over the highest in free energy of the top and the two sides, with no tunnelling, diffusion or count of equivalent paths. Where two fragments meet, a constant is per site, and is to be multiplied by both coverages. The adsorbate's atoms vibrate harmonically on a rigid slab, with imaginary modes and those under 50 cm⁻¹ raised to that, which understates the entropy of what is loosely bound.", "°C": [200, 300, 400], "forward": {"rev-vdW-DF2_zero_point_change_to_the_top_eV": -0.05, "rev-vdW-DF2_prefactor_over_the_top_at_300_°C_per_s": "2.5e+13", "log10_rate_constant_per_s": {"rev-vdW-DF2": [5.8, 7.2, 8.2], "r²SCAN+rVV10": [5.3, 6.8, 7.8], "optB88-vdW": [5.6, 7.0, 8.0], "RPBE": [5.3, 6.8, 7.8], "range": [0.5, 0.4, 0.4], "range_without_RPBE": [0.5, 0.4, 0.4]}}, "backward": {"rev-vdW-DF2_zero_point_change_to_the_top_eV": -0.05, "rev-vdW-DF2_prefactor_over_the_top_at_300_°C_per_s": "1.2e+13", "log10_rate_constant_per_s": {"rev-vdW-DF2": [2.6, 4.5, 5.8], "r²SCAN+rVV10": [2.3, 4.3, 5.6], "optB88-vdW": [3.2, 5.0, 6.2], "RPBE": [2.5, 4.4, 5.7], "range": [0.9, 0.7, 0.6], "range_without_RPBE": [0.9, 0.7, 0.6]}}}, "in_rev-vdW-DF2": {"apart": {"Ta(CH3O)3(NH2)*": "Ta to 1 N and 4 Ta; O to 1 Ta (×2); N to 1 Ta", "Ta(CH3O)2(NH2)*": "Ta to 2 N and 4 Ta; O to 1 Ta; N to 1 Ta", "CH3O*": "O to 2 Ta"}, "along_the_path": {"before": {"eV_against_the_top_on_the_structures_mesh": -0.24, "parting_Ta1–O6_Å": 2.42, "bonded": "Ta to 2 N and 4 Ta; O to 2 Ta; O to 1 Ta; N to 1 Ta"}, "top": {"eV_against_the_top_on_the_structures_mesh": 0.0, "parting_Ta1–O6_Å": 3.25, "bonded": "Ta to 2 N and 4 Ta; O to 2 Ta; O to 1 Ta; N to 1 Ta"}, "after": {"eV_against_the_top_on_the_structures_mesh": -0.88, "parting_Ta1–O6_Å": 4.24, "bonded": "Ta to 2 N and 4 Ta; O to 1 Ta (×2); N to 1 Ta"}}, "at_the_top": {"bonds_to_the_slab_Å": {"Ta1–N(s)": [2.03, 2.21], "Ta1–Ta(s)": [3.0, 3.01, 3.08, 3.52], "O6–Ta(s)": [2.05, 2.51], "O11–Ta(s)": [2.29], "N17–Ta(s)": [2.18]}, "own_bonds_Å": {"C2–O6": 1.43, "Ta1–O11": 2.07, "C7–O11": 1.42, "Ta1–O16": 1.91, "C12–O16": 1.4, "Ta1–N17": 2.13}, "bader_charge_e": -0.34, "bader_charges_e": {"Ta1": 2.11, "C2": 0.48, "O6": -1.2, "C7": 0.48, "O11": -1.17, "C12": 0.54, "O16": -1.15, "N17": -1.27}, "work_function_eV": {"clean": 4.28, "with_it": 3.11}, "d_band_centre_of_the_bonded_atoms_when_clean_eV": 0.92, "largest_move_of_a_slab_atom_Å": 0.18, "wavenumbers_cm-1": "82i 43 69 77 86 108 112 117 127 135 146 156 167 169 178 201 220 229 276 379 422 447 493 507 609 672 744 1007 1027 1113 1119 1125 1134 1137 1141 1152 1404 1408 1421 1425 1431 1433 1438 1442 1453 1480 2882 2894 2909 2949 2954 2968 2976 2987 2987 3325 3455", "structure_Å": "Ta1 0.00 0.00 1.18; C2 -3.17 1.10 2.09; H3 -3.21 0.00 2.23; H4 -4.15 1.52 2.36; H5 -2.39 1.52 2.74; O6 -2.90 1.38 0.71; C7 0.05 2.85 2.54; H8 1.06 3.24 2.75; H9 -0.63 3.70 2.39; H10 -0.28 2.24 3.40; O11 0.08 2.06 1.36; C12 -1.26 -1.71 3.55; H13 -1.99 -1.19 4.19; H14 -1.79 -2.37 2.84; H15 -0.61 -2.34 4.19; O16 -0.48 -0.77 2.85; N17 2.07 0.16 1.65; H18 2.39 1.01 2.13; H19 2.52 -0.66 2.06; Ta(s) -1.74 0.34 -1.25; Ta(s) 0.27 2.93 -0.75; Ta(s) 0.27 -2.30 -0.86; N(s) 0.35 0.86 -0.82; Ta(s) 2.49 0.22 -0.49; N(s) -1.27 -1.23 0.17; Ta(s) -2.97 3.02 -0.52"}}, "run_times": ["a search for a fragment's poses with the learned potential PET-MAD (115 atoms): 1,204 s on 16 vCPUs (Intel Xeon).", "a search for a step's saddles with the learned potential PET-MAD (115 atoms): 1,099 s on 16 vCPUs (AMD EPYC).", "rev-vdW-DF2 search for a saddle and its ends in our DFT code, with the learned potential PET-MAD choosing the steps, 2 runs (115 atoms): 1,530 to 1,956 s each on 16 vCPUs (AMD EPYC, Intel Xeon).", "rev-vdW-DF2 relaxation of a slab in our DFT code (96 atoms): 72 s on 16 vCPUs (AMD EPYC).", "rev-vdW-DF2 single point on a slab in our DFT code, with a search for lower electronic states, 3 runs (96 to 115 atoms): 88 to 976 s each on 16 vCPUs (AMD EPYC, Intel Xeon).", "r²SCAN+rVV10 single point on a slab in our DFT code, with a search for lower electronic states, 2 runs (96 to 115 atoms): 280 to 1,276 s each on 16 vCPUs (AMD EPYC, Intel Xeon).", "optB88-vdW single point on a slab in our DFT code, with a search for lower electronic states, 2 runs (96 to 115 atoms): 127 to 186 s each on 16 vCPUs (AMD EPYC, Intel Xeon).", "RPBE single point on a slab in our DFT code, with a search for lower electronic states, 2 runs (96 to 115 atoms): 103 to 110 s each on 16 vCPUs (AMD EPYC, Intel Xeon).", "searches for saddles and their ends with a learned potential, and not DFT (115 atoms): 47 s on one shared H100.", "rev-vdW-DF2 force constants of an adsorbate by finite differences in our DFT code, 4 runs (115 atoms): 914 to 3,007 s each on 16 vCPUs (AMD EPYC, Intel Xeon)."]}